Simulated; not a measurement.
{"formula": "TlCdIBr2", "space_group": "P2_1/m", "property": "refractive index and optical absorption", "method": {"name": "r²SCAN+rVV10 by independent particles, moved to HSE06's gap, without excitons, local fields, phonons or spin–orbit coupling", "program": "dft", "known_error": "In our tests on 54 crystals with direct gaps over 1.2 eV, it missed the refractive index measured below the gap by 3% on average, while Abbe numbers were about a quarter too high, and absorption near the edge was often only half the measured."}, "notes": ["If p, d or f levels of Tl and I form a band edge, spin–orbit coupling mixes them, which can brighten a weak or forbidden transition, though not one that parity forbids, and can shrink the spread between polarisations.", "The onsets share the error of HSE06's gap. In our tests on ten halides of Tl or Pb, HSE06 without spin–orbit coupling missed the measured gap by 0.3 eV on average, either way.", "In our tests on five halides of Tl or Pb, HSE06's gap with the coupling was 0.4 to 1.0 eV narrower than the measured one.", "Coordinates of k are in the reciprocal axes of the conventional cell.", "The remaining notes are on the crystal's structure and ground state.", "Without spin–orbit coupling, the gap in r²SCAN+rVV10 of a halide of Tl or Pb is typically about 10% too narrow.", "With spin–orbit coupling a gap in r²SCAN+rVV10 is usually too narrow, so it needn't be nearer the real one than the gap without."], "caution": "Some of these results are doubtful; see the notes after them.", "structure": {"cell": {"a": 8.047, "b": 5.845, "c": 7.452, "beta": 81.6}, "sites": [["Tl", "2e", 0.1131, 0.25, 0.3085], ["Cd", "2e", 0.4517, 0.25, 0.8105], ["I", "2e", 0.1122, 0.25, 0.8067], ["Br", "2e", 0.5279, 0.25, 0.1478], ["Br", "2e", 0.7148, 0.25, 0.57]], "relaxed_in": "r²SCAN+rVV10", "starting_structure": "a calculated one from the Alexandria database"}, "values": {"refractive_index_at_long_wavelengths": 2.12, "electronic_permittivity": 4.5, "refractive_index_at_589_nm": 2.22, "refractive_index_at_589_nm_by_polarisation": {"along b": 2.19, "at 19° from c": 2.2, "at 11° from a": 2.26}, "birefringence_at_long_wavelengths": 0.06, "birefringence_at_589_nm": 0.072, "abbe_number": 16, "onset_of_direct_absorption_at_1_per_μm_eV": 3.9, "onset_above_band_gap_eV": 0.44, "onset_of_direct_absorption_at_10_per_μm_eV": 4.22, "direct_absorption_at_589_nm_per_μm": 0, "efficiency_of_an_ideal_solar_cell_0.5_μm_thick_by_direct_absorption_percent": 0.2}, "ground_state": {"method": "r²SCAN+rVV10", "program": "dft", "energy_above_hull_meV_per_atom": 58, "magnetic_order": "none"}, "notes_on_the_results": {"notes": ["Every transition is moved up by 0.50 eV, which makes the least direct gap 3.45 eV, as in HSE06. That is also its band gap.", "The transition across r²SCAN+rVV10's least direct gap, at the zone-boundary point k = (0.5, 0, 0.5), is forbidden or nearly so: its Kane energy 2|p|²/m is under 0.01 eV. The first transition at that point whose mean Kane energy is 1 eV or more lies 0.73 eV higher.", "Direct absorption that is under 1 per μm, but can still matter in a thick piece, begins at the least direct gap of 3.45 eV.", "Some polarisation reaches 1 per μm at 3.81 eV, and at 4.07 eV all of them do, a spread of 0.26 eV. The first polarisation lies nearly perpendicular to the ab plane and the last at 20° from a, 79° apart.", "Up to 10 eV, the mean ε₂, smoothed by 0.1 eV, has peaks of 6.0 at 4.7 eV and 7.8 at 6.2 eV.", "Spin–orbit coupling, which is left out, narrows the least direct gap by 0.32 eV, and may move the onsets by as much. A solar cell's efficiency could be far from this one.", "The remaining notes are on the crystal's structure and ground state.", "The crystal's relaxation moved far from the starting structure.", "The crystal's strongest bonds, judged by their lengths, formed layers before its relaxation, and now form a three-dimensional network."]}, "run_times": {"this_property": ["HSE06 single point with band energies (10 atoms, 24 k-points, bands at 7 k-points): 21 s on 16 vCPUs (Intel Xeon).", "r²SCAN+rVV10 single point with independent-particle optics (10 atoms, 54 k-points, 124 bands, k·p interpolation between the k-points): 2.2 min on 4 vCPUs (Intel Xeon).", "r²SCAN+rVV10 single point with independent-particle optics (10 atoms, 54 k-points, 1 k-point for the optics, 25 empty bands): 58 s on 4 vCPUs (Intel Xeon).", "Together these used 18 vCPU-minutes."]}}